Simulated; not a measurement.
{"formula": "PdCu6", "space_group": "R-3m", "property": "electric field gradients and quadrupole couplings", "method": {"name": "r²SCAN", "program": "our DFT code", "known_error": "In our tests on 74 crystals, 83 quadrupole couplings of various elements lay typically 10% from the measured ones, and within 25% four times in five, though small ones can be far off."}, "notes": ["The gradients are for atoms at rest. Vzz is the tensor's principal value of largest size. A coupling is the size of eQVzz/h, for the isotope's tabulated quadrupole moment Q (Stone, IAEA, INDC(NDS)-0833, 2021). A site's number counts its element's sites in the structure's order.", "The gradient at Pd is what is left of large parts that cancel. In our repeats of gradients over 0.3 × 10²¹ V/m² that passed our other checks, our DFT code's and VASP's sizes differed by over a quarter at 3 of 36 sites of Pd and 12 of 55 of Pt."], "caution": "Some of these results are doubtful; see the notes after them.", "structure": {"cell": {"a": 4.076, "c": 17.572}, "sites": [["Pd", "3a", 0, 0, 0], ["Cu", "6c", 0, 0, 0.1449], ["Cu", "6c", 0, 0, 0.2817], ["Cu", "6c", 0, 0, 0.4284]], "relaxed_in": "r²SCAN", "starting_structure": "a calculated one from the Alexandria database"}, "values": {"sites": {"Pd": {"Vzz_1e21_V_per_m2": -1.32, "asymmetry": 0.0, "isotope": "105Pd", "quadrupole_coupling_size_MHz": 21.1, "highest_NQR_line_MHz": 6.33}, "Cu1": {"Vzz_1e21_V_per_m2": -0.86, "asymmetry": 0.0, "Vzz_axis": "along c (along its bonds to Cu and Pd)", "isotope": "63Cu", "quadrupole_coupling_size_MHz": 4.59, "highest_NQR_line_MHz": 2.29}, "Cu2": {"Vzz_1e21_V_per_m2": 1.06, "asymmetry": 0.0, "Vzz_axis": "along c (towards a neighbouring Cu)", "isotope": "63Cu", "quadrupole_coupling_size_MHz": 5.64, "highest_NQR_line_MHz": 2.82}, "Cu3": {"Vzz_1e21_V_per_m2": 0.22, "asymmetry": 0.0, "Vzz_axis": "along c (towards a neighbouring Cu)", "isotope": "63Cu", "quadrupole_coupling_size_MHz": 1.15, "highest_NQR_line_MHz": 0.574}}}, "ground_state": {"method": "r²SCAN", "program": "our DFT code", "energy_above_hull_meV_per_atom": 44, "magnetic_order": "none"}, "notes_on_the_results": {"notes": ["At Cu3, a coarser mesh of k-points changes the gradient by 17%.", "By Löwdin's projections, Cu1's d orbitals hold 9.80 electrons, and dxy + dx²−y² − (dxz + dyz)/2 − dz² is +0.01, with z along the axis of Vzz; Cu2's d orbitals hold 9.79 electrons, and dxy + dx²−y² − (dxz + dyz)/2 − dz² is 0.00, with z along the axis of Vzz; Cu3's d orbitals hold 9.81 electrons, and dxy + dx²−y² − (dxz + dyz)/2 − dz² is 0.00, with z along the axis of Vzz. These counts move charge from anions to cations, so they compare only between sites with like neighbours, and to about 0.03 electron. A positive imbalance makes Vzz more positive, but uneven p orbitals, which aren't counted, often outweigh it.", "At Pd, a coarser mesh of k-points may change the gradient by up to a quarter, or by 0.04 × 10²¹ V/m² where it is small."]}, "run_times": {"this_property": ["Our DFT code, r²SCAN single point with electric field gradients (7 atoms, 5,324 k-points): 18 s on 16 vCPUs (AMD EPYC).", "Our DFT code, r²SCAN single point with electric field gradients (7 atoms, 2,560 k-points): 34 s on 4 vCPUs (AMD EPYC).", "Our DFT code, r²SCAN single point (7 atoms, 1,323 k-points): 29 s on 4 vCPUs (AMD EPYC).", "Together these used 9.0 vCPU-minutes."]}}